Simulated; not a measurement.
{"formula": "La2Co2O5", "space_group": "Pnma", "property": "lattice thermal conductivity", "of": {"temperature_K": 600}, "method": {"name": "the phonons' Boltzmann equation with three-phonon, four-phonon and isotope scattering but none by spins, and wave-like tunnelling between branches, on forces from r²SCAN+U", "program": "The DFT code, phono3py 4.13 and FourPhonon 1.3, with our own scripts for the force constants", "known_error": "In our tests near 300 K, some in PBEsol, crystals that were too anharmonic for this method or had imaginary modes came out at 0.3 to 4 times the measured value."}, "notes": ["The crystal is taken as perfectly ordered, and any mixing of its elements on one kind of site, as in a solid solution, would usually lower the conductivity, and greatly if their masses differ widely.", "The forces are those of the antiferromagnetic state that was calculated, at 0 K. Heat that the spins carry is left out, and so is their scattering of phonons. That scattering would lower the lattice's part, above all where the spins are disordered. In our test at 300 K, MnF₂, MnO and MnTe, and NiO and Fe₂O₃ with a U, came out at 0.7 to 1.4 times their measured conductivities, but Cr₂O₃ at 3.4 times.", "An element's sites are numbered in the order in which the structure lists them.", "Wavevectors q are in the reciprocal axes of the conventional cell.", "The remaining notes are on the crystal's structure and ground state.", "In our tests on oxides, the gap in r²SCAN with a U missed measured ones by 0.5 eV on average, and was about as often too wide as too narrow.", "r²SCAN+U can choose the wrong magnetic order, or give one to a crystal that really has none."], "caution": "Some of these results are doubtful; see the notes after them.", "values": {"conductivity_W_per_m_K": null}, "structure": {"cell": {"a": 5.523, "b": 15.888, "c": 5.676}, "sites": [["La", "8d", 0.0303, 0.1125, 0.4862], ["Co", "4a", 0, 0, 0], ["Co", "4c", 0.0508, 0.25, 0.9467], ["O", "4c", 0.4071, 0.25, 0.8807], ["O", "8d", 0.0326, 0.6407, 0.9213], ["O", "8d", 0.284, 0.0172, 0.7821]], "relaxed_in": "r²SCAN+U (U = 2.3 eV on Co)", "starting_structure": "a calculated one from the Materials Project"}, "ground_state": {"method": "r²SCAN+U", "program": "dft", "energy_above_hull_meV_per_atom": 24, "magnetic_order": "antiferromagnetic"}, "notes_on_the_results": {"notes": ["The conductivity isn't settled, since at 600 K the calculated widths of its phonons are on average 8.7% of their frequencies, and we trust this perturbation theory only up to 8%. The fitted force constants give no imaginary phonon.", "The solution itself came to 1.48 W/(m K), as a mean over directions. That and the figures below may be far off, and count as no values. In our tests, crystals that were too anharmonic mostly came out at 0.4 to 0.9 times their measured conductivities, but CuI at 4 times. The force constants were fitted to the forces in 40 randomly displaced supercells, with Born charges found by perturbation theory with PBEsol+U, on the crystal as relaxed in that, with a U of 3.32 eV on Co.", "By direction, the solution came to 1.47 W/(m K) along a, 1.33 along b and 1.66 along c.", "The heat capacity is 2.86 MJ/(m³ K). In displacements as large as classical thermal motion's, the cubic forces are 27% of the harmonic ones. The strongest bonds set that figure, which says little of a loosely held atom. Over all the modes, most of which carry little heat, the phonons' widths are on average 8.7% of their frequencies. Four-phonon collisions make 14% of the scattering of those that carry the heat.", "Half of the heat is carried by phonons below 46 cm⁻¹, and nine tenths below 206, in a spectrum that reaches 627. Half is carried by free paths of over 7.0 nm, in modes that hold 0.70% of the heat capacity. Half is carried by phonons that are faster than 2.1 km/s, and half by those that live longer than 3.0 ps. These medians follow whichever modes still carry the heat, so more scattering can raise them.", "By frequency, in steps of 50 cm⁻¹ from zero, the shares of the heat are 53, 28, 6, 3, 3, 1, 1, 0 and 1%, with 4% above 450. By branch, counted from the lowest at each wavevector, the first 6 carry 19, 20, 10, 7, 6 and 2%, and the other 102 together 37%.", "These are the 8 modes with the largest shares of the heat on this mesh of 147 wavevectors, each with its number of equivalent wavevectors, its frequency, speed and lifetime, and their joint share: branch 2 at q = (0, 1/3, 0), ×2, 18 cm⁻¹, 2.5 km/s, 30 ps, 4.3%; branch 1 at q = (0, 1/3, 0), ×2, 17 cm⁻¹, 2.4 km/s, 33 ps, 4.1%; branch 1 at q = (0, 0, 1/7), ×2, 21 cm⁻¹, 2.4 km/s, 24 ps, 3.7%; branch 3 at q = (0, 0, 1/7), ×2, 41 cm⁻¹, 4.3 km/s, 6.7 ps, 3.3%; branch 2 at q = (0, 0, 1/7), ×2, 24 cm⁻¹, 2.8 km/s, 13 ps, 2.7%; branch 2 at q = (1/7, 0, 0), ×2, 26 cm⁻¹, 2.9 km/s, 11 ps, 2.6%; branch 1 at q = (1/7, 0, 0), ×2, 21 cm⁻¹, 2.2 km/s, 19 ps, 2.5%; branch 2 at q = (1/7, 0, 1/7), ×4, 30 cm⁻¹, 2.3 km/s, 10 ps, 2.5%. The modes nearest Γ also stand for the longer waves that the mesh misses, so their shares, and those of the lowest frequencies, depend on the mesh.", "It would be 10% higher without four-phonon scattering, the same with one isotope of each element, and the same by relaxation times, which treat every collision as resisting the flow. Tunnelling between modes gives 43% of it, or 0.64 W/(m K), which is left out of the shares of the heat above. Our own correction for the longest sound waves, which phono3py's mesh samples poorly, gives 9% of the conductivity. In grains of 100 nm, whose walls scatter every phonon, it is 1.36 W/(m K), or 92% as much. That includes 0.64 W/(m K) of tunnelling, which was calculated again with the walls' scattering added to the modes' widths. Of the heat in those grains, tunnelling aside, half is carried below 56 cm⁻¹ and nine tenths below 236, and the lowest three branches carry 42%. With tunnelling, the conductivity within such a grain is 1.38 W/(m K) along a, 1.18 along b and 1.51 along c. Tunnelling isn't calculated again for the mean values without four-phonon scattering and with one isotope of each element, but is held at 0.64 W/(m K).", "By the fitted force constants, the lowest optical mode at Γ is 42 cm⁻¹, moving the atoms mostly along a, with 73% of its kinetic energy on La, 15% on Co (15% on Co1) and 13% on O; and the lowest mode of the waves that double the cell, at q = (0, 1/2, 0), is 25 cm⁻¹, moving the atoms mostly along a, with 63% of its kinetic energy on La, 22% on Co (12% on Co1) and 15% on O. Under 40 cm⁻¹ the fit can be off by tens of cm⁻¹, and can hide a weak instability. A mode can be low because its atoms are heavy, so these shares needn't show which atom is held most loosely.", "At 600 K its phonons are strongly damped. Heat then also shifts their frequencies, which is left out, and can change the value by a third or more.", "A separate calculation of its harmonic spectrum, by frozen waves, found no imaginary mode at its own wavevectors."]}, "run_times": {"this_property": ["Drawing of randomly displaced supercells: 3 s on 4 vCPUs (Intel Xeon).", "r²SCAN+U single point, 44 runs (spin-polarised): from 65 s (108 atoms, 2 k-points) to 11 min (180 atoms, 4 k-points) on 16 vCPUs (AMD EPYC), summing to 3.2 h.", "PBEsol+U single point, 2 runs (36 atoms, 18 k-points, spin-polarised): 40 to 59 s each on 4 vCPUs (AMD EPYC).", "PBEsol+U single point (36 atoms, 100 k-points, spin-polarised): 47 s on 16 vCPUs (AMD EPYC).", "PBEsol+U search for the lowest filling of the orbitals (36 atoms, 9 k-points, spin-polarised, light settings): 5.1 min on 4 vCPUs (AMD EPYC).", "PBEsol+U relaxation (36 atoms, 18 k-points, spin-polarised, 6 steps): 36 s on 16 vCPUs (AMD EPYC).", "PBEsol+U single point with band energies, 2 runs (36 atoms, 100 k-points, spin-polarised): 46 s (bands at 11 k-points) and 84 s (bands at 63 k-points) on 16 vCPUs (AMD EPYC).", "PBEsol+U DFPT permittivity and Born charges with their ground state (36 atoms, 32 k-points, further k-points of its own for the field's response, spin-polarised): 9.3 min on 16 vCPUs (AMD EPYC).", "phono3py and FourPhonon, phonon Boltzmann transport with three-phonon scattering and randomly sampled four-phonon processes, after a fit of force constants to given forces (36 atoms, 147 three-phonon q-points): 11 min on 16 vCPUs (AMD EPYC).", "Together these used 57 vCPU-hours."]}}